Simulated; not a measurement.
{"formula": "PbNiCo3O8", "space_group": "C2/m", "property": "band gap", "method": {"name": "HSE06, without phonons or spin–orbit coupling, but for the values that name the coupling", "program": "dft", "known_error": "In our tests on 44 magnetic insulators of 3d metals, HSE06 missed the measured gap, mostly an edge of absorption, by 0.7 eV on average, and was usually too wide."}, "notes": ["Whether the gap is direct is judged in the zone of the magnetic cell, which is 4 times as large as the crystal's primitive cell and folds its bands.", "HSE06 can hold up moments and open a false gap in a compound that is really a metal, as many with one d electron or a mixed valence are.", "That is with the moments along c, and is only an estimate, since a magnet's band edges may be other states in the two methods.", "The remaining notes are on the crystal's structure and ground state.", "r²SCAN+U can choose the wrong magnetic order, or give one to a crystal that really has none.", "With a U, an order of the d orbitals can distort a crystal far more than it really does."], "caution": "The crystal's structure or ground state is in some doubt; see the notes after the results.", "values": {"band_gap_eV": 1.26, "gap_type": "direct", "least_direct_gap_eV": 1.26, "band_gap_with_spin_orbit_eV": 1.27, "sizes_of_the_largest_moments_within_atomic_spheres_μB": {"Ni": 1.65, "Co": 0.97}}, "structure": {"cell": {"a": 9.795, "b": 5.735, "c": 6.265, "beta": 122.1}, "sites": [["Pb", "2a", 0, 0, 0], ["Ni", "2d", 0, 0.5, 0.5], ["Co", "2c", 0, 0, 0.5], ["Co", "4f", 0.25, 0.25, 0.5], ["O", "4i", 0.2228, 0, 0.6756], ["O", "4i", 0.2568, 0, 0.3063], ["O", "8j", 0.0211, 0.2343, 0.3062]], "relaxed_in": "r²SCAN+U (U = 2.4 eV on Ni and 2.3 eV on Co)", "starting_structure": "a calculated one, made by putting other elements into a structure from the Materials Project or the Crystallography Open Database and relaxing it with the learned potential PET-OMat"}, "ground_state": {"method": "r²SCAN+U", "program": "dft", "energy_above_hull_meV_per_atom": 78, "band_gap_eV": 0.57, "band_gap_with_spin_orbit_eV": 0.58, "magnetic_order": "antiferromagnetic"}, "notes_on_the_results": {"notes": ["The gap with spin–orbit coupling is HSE06's, plus the 0.01 eV that the coupling adds to the gap in r²SCAN+U on this structure.", "The coupling changes the ground state's gap by at most a third, and on average narrows its direct gaps by under a third of the least one, so the bands are taken not to be inverted by it.", "The remaining notes are on the crystal's structure and ground state.", "The crystal's relaxation began in space group R-3m with 13 atoms in the primitive cell, and didn't keep that symmetry.", "The ground state's band edges weren't searched for again with spin–orbit coupling, so its gap with that may be too wide."]}, "run_times": {"this_property": ["HSE06 single point with band energies (52 atoms, 16 k-points, bands at 5 k-points, spin-polarised): 6.0 min on 32 vCPUs (Intel Xeon)."]}}